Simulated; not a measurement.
{"series": "The antiphase boundary on (1 1 0), with a shift of 1/2[1 -1 1] in B2 NiAl, by normal strain", "what_changes": "the normal strain", "about": "These values are gathered from the members' own records, and the series may have further members that aren't given here. A pair of members is compared in the methods that have both. The methods disagree on it if two put it in opposite orders, each by more than any stated margin, and it's otherwise too close to tell if one is within that margin. Signs are counted likewise. A percentage is null where the mean size is within the margin. Agreement between methods doesn't show that they're right.", "quantities": [{"quantity": "the fault's energy, in mJ/m²", "methods_and_checks": [{"for": ["−3% of normal strain", "+3% of normal strain"], "about": "r²SCAN relaxed a member in the DFT code, with plane waves and PAW, and any other functional is a single point on that structure, scaled to its own volume but for HSE06 and TASK. The strain lies along the normal, with the plane's lattice held, and the crystal free to shear. Every functional's energy is at r²SCAN's constant normal stress, and counts the work done against that, which is most of the strain's effect, so their agreement on it says little. This method missed its check against measurements. On 15 faults in eight ordered metals the median error was 41% (57 mJ/m²), 13 were too high, seven of them twofold or more, and only 52 of 75 pairs were in the right order. The effect of strain or of carriers hasn't been checked against measurements."}, {"for": ["none"], "about": "r²SCAN relaxed a member in the DFT code, with plane waves and PAW, and any other functional is a single point on that structure, scaled to its own volume but for HSE06 and TASK. This method missed its check against measurements. On 15 faults in eight ordered metals the median error was 41% (57 mJ/m²), 13 were too high, seven of them twofold or more, and only 52 of 75 pairs were in the right order."}], "members": [{"member": "−3% of normal strain", "r2SCAN": 640.0, "PBEsol": 609.0, "RPBE": 541.0, "LDA": 636.0}, {"member": "none", "r2SCAN": 550.0, "PBEsol": 518.0, "RPBE": 449.0, "LDA": 544.0}, {"member": "+3% of normal strain", "r2SCAN": 469.0, "PBEsol": 436.0, "RPBE": 365.0, "LDA": 462.0}], "agreement": {"margin": 2.0, "all methods": {"on_each_member's_sign": {"agree": 3, "disagree": 0}, "on_each_pair's_order": {"agree": 3, "disagree": 0}}, "PBEsol against r2SCAN": {"on_each_member's_sign": {"agree": 3, "disagree": 0}, "on_each_pair's_order": {"agree": 3, "disagree": 0}, "mean_difference": -32.0, "mean_absolute_difference_as_percent_of_the_mean_size": 5.8, "mean_absolute_difference_in_changes_between_members_as_percent_of_their_mean_size": 1.2}, "RPBE against r2SCAN": {"on_each_member's_sign": {"agree": 3, "disagree": 0}, "on_each_pair's_order": {"agree": 3, "disagree": 0}, "mean_difference": -101.0, "mean_absolute_difference_as_percent_of_the_mean_size": 18.3, "mean_absolute_difference_in_changes_between_members_as_percent_of_their_mean_size": 2.9}, "LDA against r2SCAN": {"on_each_member's_sign": {"agree": 3, "disagree": 0}, "on_each_pair's_order": {"agree": 3, "disagree": 0}, "mean_difference": -5.67, "mean_absolute_difference_as_percent_of_the_mean_size": 1.0, "mean_absolute_difference_in_changes_between_members_as_percent_of_their_mean_size": 1.8}}}]}